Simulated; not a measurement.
{"formula": "Li3AmP2", "space_group": "P-3m1", "property": "optical response and colour of a metal", "method": {"name": "r²SCAN", "program": "dft", "known_error": "In our tests on 21 metals, its reflectance near 633 nm missed the measured one by 4 percentage points in the median, but by 19 to 28 in copper, TiN and AuAl₂, and in an earlier test by 38 in VN."}, "notes": ["The spectrum is that of independent particles, without local fields or spin–orbit coupling. The free electrons' damping isn't calculated, but taken as 0.1 eV. The transitions between bands are smeared by 0.1 eV, and their lifetimes, which would smooth peaks and dips, are left out.", "A reflectance is a flat surface's at normal incidence, and the colour is that of its mirror reflection in daylight. They and ε are means over polarisations. The film is free-standing and has that mean ε, and the sunlight is AM1.5G. The sphere is far smaller than the wavelength, and a value for a range is a mean over photon energy. The dip is the lowest clear local minimum from 390 to 750 nm, and its place is only rough.", "These are the figures of the magnetic order that is given, and can change much with that order. The plasma energy and colour can be far off if the moments are false. Correlation, which makes the electrons of a narrow f band heavier, is left out, so the real plasma energies are probably lower. r²SCAN misplaces the f levels of Am, so the transitions from or to them are unreliable.", "The lowest plasmon is taken as the first energy at which ε₁ rises through zero with an ε₂ under 2, or under 5 if that zero is sharp. The strongest peak of energy loss can lie far higher. Over 8 eV ε₁ often grazes zero, so the plasmon can be many eV wide, and another zero could have counted. Its energy hasn't been tested against measurement.", "The remaining notes are on the crystal's structure and ground state.", "Nearly all the compounds of Am from which the hull is built are copies of like elements' compounds, so a missing competing phase is likelier than usual.", "A partly filled 5f shell has several states in r²SCAN, and a calculation can end in one that is up to 0.1 eV per atom above the lowest, with another gap and another ranking of the magnetic orders. In our tests, r²SCAN's volumes for metals with moments on americium ran from 4 to 15% too large. In our tests against measurement, r²SCAN bound trivalent americium too weakly, by about 0.8 eV for each Am atom, and tetravalent by 0.4. So it can make americium divalent where it really isn't.", "The ground state's moments on americium are the spins alone, without the orbital moments that spin–orbit coupling brings. In trivalent americium, the usual kind, the orbital moment cancels the spin, so americium may really have no moment.", "DFT can miss strong correlation in the 5f bands of americium, so the real states at the Fermi level may be quite different.", "r²SCAN can give a metal moments that are too large, or that the real one lacks, and can choose the wrong order."], "caution": "The crystal's structure or ground state is in some doubt; see the notes after the results.", "structure": {"cell": {"a": 4.158, "c": 6.681}, "sites": [["Li", "1a", 0, 0, 0], ["Li", "2d", "1/3", "2/3", 0.1439], ["Am", "1b", 0, 0, 0.5], ["P", "2d", "1/3", "2/3", 0.754]], "relaxed_in": "r²SCAN", "starting_structure": "a guess, made by putting other elements into another crystal's structure, with its cell estimated from like compounds, by learned potentials and a fit to DFT's volumes"}, "values": {"unscreened_plasma_energy_of_free_electrons_eV": 2.5, "least_unscreened_plasma_energy_over_polarisations_eV": 0.91, "polarisation_of_plasmon_and_onset": "across c", "lowest_plasmon_eV": 15.72, "interband_onset_eV": null, "reflectance_percent": {"450 nm": 27, "550 nm": 23, "633 nm": 24, "650 nm": 24}, "permittivity_at_633_nm": {"ε1": 5.2, "ε2": 4.9}, "dip_in_reflectance": {"wavelength_nm": 520, "reflectance_percent": 22}, "interband_ε2": {"0.5 eV": 7.4, "0.75 eV": 7.0, "1 eV": 4.2, "1.25 eV": 15, "1.5 eV": 6.2, "2 eV": 4.9, "3 eV": 6.5, "5 eV": 7.9}, "colour_CIELAB": {"L*": 56, "a*": 6, "b*": -4, "C*": 7}, "sunlight_absorbed_by_an_opaque_piece_percent": 68, "daylight_through_a_10_nm_film_percent": 61, "width_of_hyperbolic_range_eV": 0.25, "absorption_of_a_small_sphere_in_water_um2_per_um3": {"400 to 700 nm": 10, "700 to 1350 nm": 11}, "mean_interband_ε2_from_800_to_2500_nm": 8.1}, "ground_state": {"method": "r²SCAN", "program": "dft", "energy_above_hull_meV_per_atom": 0, "magnetic_order": "antiferromagnetic", "kind_of_order_is_decided_in_this_method": false}, "notes_on_the_results": {"notes": ["The free electrons' plasma energy is 2.50 eV (3.0 across c and 0.9 along c). The plasmon is given for light polarised across c, where the crystal conducts best. That polarisation's ε₁ first rises through zero at 0.99 eV, but with an ε₂ of 5.6 that is too damped to count as a plasmon. The lowest zero that is sharp, or has little loss, is the plasmon at 15.72 eV.", "Up to 8 eV, the mean ε₂ of the transitions between bands has local peaks of 16 at 1.2 eV, 8.2 at 3.9 eV and 9.9 at 5.9 eV. For light polarised across c, the ε₂ of the transitions between bands is already over 1 at 0.3 eV, the lowest energy that is looked at, so no onset is given. A clear window, in which it stays under 1 just above the plasmon, is looked for only where the plasmon lies under 5 eV.", "At 633 nm, depending on the polarisation, it reflects 23% across c and 26% along c, a contrast of 3 points.", "Between 0.5 and 5 eV, a small sphere of it in water absorbs with its most prominent peak at 1.40 eV, where its cross-section for each volume is 16 μm² per μm³ and ε is −0.20 + 5.8i for the polarisation that absorbs most. By 5 eV that cross-section has risen further, to 34. The sphere's plasmon needs ε₁ near −3.5 and a small ε₂.", "From 0.3 eV, the lowest energy that is looked at, to 0.55 eV the crystal is hyperbolic: ε₁ is negative for one polarisation and positive for another, and in both larger in size than ε₂. The loss matters least at 0.34 eV, where ε is −65 + 28i across c and 8.7 + 3.7i along c. Its upper end is set by the negative ε₁, and just beyond it ε is −16 + 16i across c.", "The remaining notes are on the crystal's structure and ground state.", "The magnetic order is undecided, since the lowest states are too close to rank with confidence."]}, "run_times": {"this_property": ["r²SCAN single point with independent-particle optics (12 atoms, 588 k-points, 84 empty bands, k·p interpolation between the k-points, spin-polarised): 15 min on 16 vCPUs (Intel Xeon)."]}}